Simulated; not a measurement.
{"formula": "Y2In3SnTe6", "space_group": "C2/m", "property": "orbital make-up of the electronic states", "method": {"name": "r²SCAN+rVV10, with Löwdin's projections of the states", "program": "our DFT code", "known_error": "In our tests on 61 crystals, our DFT code and VASP agreed within 0.05 eV on a centre and 1 point on a share nine times in ten, but another choice of orbitals often changes a share by 10 to 60% of itself, and typically moves a centre by 0.1 eV, or by 0.3 for an early metal's d and 0.7 for a metal's p."}, "notes": ["Our DFT code projects the states on free atoms' orbitals, made orthogonal by Löwdin's method, and our own script averages over energy, so counts and shares are approximate.", "A shell's centre is the mean energy of the middle 80% of its filled states, over all its element's atoms, and its marks are the means around their 10% and 90% points. Its count includes its share of the bonds, so a formally empty shell has one too.", "Energies are from the Fermi level, and states are counted down to −17 eV. A shell may have gaps between its marks, so its centre is a mean and needn't be a level. Weight in a distant band can pull a mark far out, and the centre too.", "Densities of states are of both spins, and are converged to about 5%, except beside narrow peaks and in dips. Those at the Fermi level are averaged over about 0.1 eV, so beside a steep edge they take in its tail.", "The rest of the states lies in shells that aren't named, such as most elements' outer s, or in no orbital, as between the atoms. Most metals' empty p shells aren't projected on, so their neighbours' counts and shares take in part of that weight.", "The d shell of Y is wide enough to take in part of the neighbours' states, so its weight in the filled states and at the Fermi level can be too high.", "These states are calculated without spin–orbit coupling, which would split In 5p, Sn 5p and Te 5p."], "structure": {"cell": {"a": 19.929, "b": 4.354, "c": 9.266, "beta": 105.8}, "sites": [["Y", "4i", 0.3324, 0, 0.1645], ["In", "2a", 0, 0, 0], ["In", "4i", 0.3337, 0, 0.6626], ["Sn", "2c", 0, 0, 0.5], ["Te", "4i", 0.1652, 0, 0.601], ["Te", "4i", 0.1703, 0, 0.0722], ["Te", "4i", 0.4931, 0, 0.2467]], "relaxed_in": "r²SCAN+rVV10", "starting_structure": "a calculated one from the Alexandria database"}, "values": {"filled_shells": {"Y 4d": {"electrons_per_atom": 1.9, "centre_eV": null, "lower_mark_eV": null, "upper_mark_eV": -0.5}, "In 5s": {"electrons_per_atom": 1.7, "centre_eV": -3.6, "lower_mark_eV": -6.3, "upper_mark_eV": -0.4}, "In 5p": {"electrons_per_atom": 1.3, "centre_eV": null, "lower_mark_eV": null, "upper_mark_eV": -1.6}, "Sn 5s": {"electrons_per_atom": 1.9, "centre_eV": -6.06, "lower_mark_eV": -8.9, "upper_mark_eV": -0.9}, "Sn 5p": {"electrons_per_atom": 1.9, "centre_eV": null, "lower_mark_eV": null, "upper_mark_eV": -1.0}, "Te 5s": {"electrons_per_atom": 1.7, "centre_eV": -11.17, "lower_mark_eV": -11.7, "upper_mark_eV": -9.0}, "Te 5p": {"electrons_per_atom": 4.4, "centre_eV": -2.69, "lower_mark_eV": -4.9, "upper_mark_eV": -1.1}}, "states_at_the_fermi_level_per_eV_per_atom": 0.3, "mean_states_per_eV_per_atom_in_ranges_from_the_fermi_level": {"−1.5 to 0 eV": 0.43, "−0.3 to 0 eV": 0.39, "0 to 0.3 eV": 0.16, "0 to 1.5 eV": 0.11}, "shares_at_the_fermi_level_percent": {"Te 5p": 40, "In 5s": 27, "Y 4d": 15, "Sn 5s": 5, "Sn 5p": 5, "In 5p": 3, "Te 5s": 2, "the rest": 3}, "states_at_the_fermi_level_per_eV_per_atom_of_its_element": {"Y 4d": 0.27, "In 5s": 0.33, "In 5p": 0.039, "Sn 5s": 0.18, "Sn 5p": 0.17, "Te 5s": 0.015, "Te 5p": 0.24}}, "ground_state": {"method": "r²SCAN+rVV10", "program": "our DFT code", "energy_above_hull_meV_per_atom": 66, "magnetic_order": "none"}, "notes_on_the_results": {"notes": ["Part of Y 4d lies far down, among the s bands, which pull its lower mark down to −9.4 eV, and can pull its centre too, which comes out at −2.93 eV, so neither is given as a value.", "Part of In 5p lies far down, among the s bands, which pull its lower mark down to −11.3 eV, and can pull its centre too, which comes out at −4.59 eV, so neither is given as a value.", "Part of Sn 5p lies far down, among the s bands, which pull its lower mark down to −10.1 eV, and can pull its centre too, which comes out at −3.61 eV, so neither is given as a value.", "Within 1.5 eV of the Fermi level the density of states, per eV and atom and averaged over about 0.1 eV, is highest (0.58) at the lower end of that range. Within 1.5 eV of the Fermi level it is lowest (0.006) at +1.00 eV."]}, "run_times": {"this_property": ["Our DFT code, r²SCAN+rVV10 single point with density of states (12 atoms, 324 k-points, 2,048-point k-mesh for the density of states): 2.2 min on 16 vCPUs (AMD EPYC)."]}}